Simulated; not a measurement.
{"series": "A molecule breaks one of a surface atom's bonds (the etchant: CH₂F₂; the proton's relay: none; the surface: amorphous SiO₂ with 4.1 OH per nm²; the site: 1; the atom's end groups at first: F; the kind of bond: one to the solid; the earlier steps' gas: HF)", "what_changes": "the number of earlier steps on that atom", "about": "These values are gathered from the members' own records, and the series may have further members that aren't given here. A pair of members is compared in the methods that have both. The methods disagree on it if two put it in opposite orders, each by more than any stated margin, and it's otherwise too close to tell if one is within that margin. Signs are counted likewise. A percentage is null where the mean size is within the margin. Agreement between methods doesn't show that they're right.", "quantities": [{"quantity": "the barrier from the lowest earlier minimum on the surface to the saddle, in eV", "methods_and_checks": ["Plane-wave PAW DFT on slabs in VASP 6.6.1, with no zero-point terms. A learned potential proposed the structures, r²SCAN+rVV10 converged them, and any other method is a single point on those. Where 17 saddles from the same search were set against experiments, mostly for small molecules on silicon and metals, r²SCAN+rVV10's energy from the gas was off by 0.38 eV on average (70% of their mean size), and too low in 16. Against seven measured activation energies of eliminations from silanes, halodisilanes and germanes in the gas, r²SCAN+rVV10 with zero-point terms was off by 0.18 eV on average (8%), and missed our mark on the changes between like reactions (0.28 eV off, or about 100% of their mean size). On those molecules ωB97M-V (7%) and CCSD(T) (5%) met our marks. The highest step of one atom's removal didn't predict the measured activation energies of eight whole etches of Si and SiO₂, and missed our mark. Three of those, all by halogens or their atoms, had a stage for which no path to a stable product was found, and the other five were off by 0.8 eV on average (about 80%). These checks, and any counts of repeated searches, are from calculations in our DFT code, another code. The quickest 26 of 28 steps that were searched afresh in both codes had the same sort of outcome, though in one a search found only a part of the path. Their r²SCAN+rVV10 barriers and other energies differed by a mean 0.018 eV (under 2%), and by at most 0.05 eV but for two reaction energies (0.13 and 0.28 eV), whose searches probably found different products. The other 2 weren't compared. RPBE has no dispersion term, so can put a state that dispersion binds, as it does a large adsorbed molecule, far too high. The methods' agreement is therefore also counted without it. A value “on a cluster” is a hybrid's on the slab, corrected to the named method on a cluster that is cut from it, and so isn't independent of that hybrid's."], "members": [{"member": "0, (*O)₃SiF, bond to *O (a back bond)", "note": "Its own record lists a doubt. It counts from a form of the surface 0.25 eV below the prepared one.", "r²SCAN+rVV10": 2.52, "CCSD(T) on a cluster": 2.84, "HSE06-D3(BJ)": 2.79, "rev-vdW-DF2": 2.39, "RPBE": 2.8, "ωB97M-V on a cluster": 2.71}, {"member": "1, (*O)₂SiF₂, bond to *O (a back bond)", "note": "Its own record lists a doubt.", "r²SCAN+rVV10": 2.3, "CCSD(T) on a cluster": 2.64, "HSE06-D3(BJ)": 2.58, "rev-vdW-DF2": 2.24, "RPBE": 2.66, "ωB97M-V on a cluster": 2.49}, {"member": "2, (*O)SiF₃, bond to *O (a back bond)", "note": "Its own record lists a doubt.", "r²SCAN+rVV10": 2.04, "CCSD(T) on a cluster": 2.27, "HSE06-D3(BJ)": 2.21, "rev-vdW-DF2": 1.98, "RPBE": 2.24, "ωB97M-V on a cluster": 2.12}], "agreement": {"margin": 0.03, "all methods but CCSD(T) on a cluster and RPBE and ωB97M-V on a cluster": {"on_each_member's_sign": {"agree": 3, "disagree": 0}, "on_each_pair's_order": {"agree": 3, "disagree": 0}}, "all methods": {"on_each_member's_sign": {"agree": 3, "disagree": 0}, "on_each_pair's_order": {"agree": 3, "disagree": 0}}, "HSE06-D3(BJ) against r²SCAN+rVV10": {"on_each_member's_sign": {"agree": 3, "disagree": 0}, "on_each_pair's_order": {"agree": 3, "disagree": 0}, "mean_difference": 0.24, "mean_absolute_difference_as_percent_of_the_mean_size": 10.5, "mean_absolute_difference_in_changes_between_members_as_percent_of_their_mean_size": 22.9}, "rev-vdW-DF2 against r²SCAN+rVV10": {"on_each_member's_sign": {"agree": 3, "disagree": 0}, "on_each_pair's_order": {"agree": 3, "disagree": 0}, "mean_difference": -0.0833, "mean_absolute_difference_as_percent_of_the_mean_size": 3.6, "mean_absolute_difference_in_changes_between_members_as_percent_of_their_mean_size": 14.6}, "CCSD(T) on a cluster against r²SCAN+rVV10": {"on_each_member's_sign": {"agree": 3, "disagree": 0}, "on_each_pair's_order": {"agree": 3, "disagree": 0}, "mean_difference": 0.297, "mean_absolute_difference_as_percent_of_the_mean_size": 13.0, "mean_absolute_difference_in_changes_between_members_as_percent_of_their_mean_size": 22.9}, "RPBE against r²SCAN+rVV10": {"on_each_member's_sign": {"agree": 3, "disagree": 0}, "on_each_pair's_order": {"agree": 3, "disagree": 0}, "mean_difference": 0.28, "mean_absolute_difference_as_percent_of_the_mean_size": 12.2, "mean_absolute_difference_in_changes_between_members_as_percent_of_their_mean_size": 33.3}, "ωB97M-V on a cluster against r²SCAN+rVV10": {"on_each_member's_sign": {"agree": 3, "disagree": 0}, "on_each_pair's_order": {"agree": 3, "disagree": 0}, "mean_difference": 0.153, "mean_absolute_difference_as_percent_of_the_mean_size": 6.7, "mean_absolute_difference_in_changes_between_members_as_percent_of_their_mean_size": 22.9}}}, {"quantity": "the largest rise on the whole way from the reactants to the products, any desorption included, in eV", "methods_and_checks": ["Plane-wave PAW DFT on slabs in VASP 6.6.1, with no zero-point terms. A learned potential proposed the structures, r²SCAN+rVV10 converged them, and any other method is a single point on those. Where 17 saddles from the same search were set against experiments, mostly for small molecules on silicon and metals, r²SCAN+rVV10's energy from the gas was off by 0.38 eV on average (70% of their mean size), and too low in 16. Against seven measured activation energies of eliminations from silanes, halodisilanes and germanes in the gas, r²SCAN+rVV10 with zero-point terms was off by 0.18 eV on average (8%), and missed our mark on the changes between like reactions (0.28 eV off, or about 100% of their mean size). On those molecules ωB97M-V (7%) and CCSD(T) (5%) met our marks. The highest step of one atom's removal didn't predict the measured activation energies of eight whole etches of Si and SiO₂, and missed our mark. Three of those, all by halogens or their atoms, had a stage for which no path to a stable product was found, and the other five were off by 0.8 eV on average (about 80%). These checks, and any counts of repeated searches, are from calculations in our DFT code, another code. The quickest 26 of 28 steps that were searched afresh in both codes had the same sort of outcome, though in one a search found only a part of the path. Their r²SCAN+rVV10 barriers and other energies differed by a mean 0.018 eV (under 2%), and by at most 0.05 eV but for two reaction energies (0.13 and 0.28 eV), whose searches probably found different products. The other 2 weren't compared. RPBE has no dispersion term, so can put a state that dispersion binds, as it does a large adsorbed molecule, far too high. The methods' agreement is therefore also counted without it. A value “on a cluster” is a hybrid's on the slab, corrected to the named method on a cluster that is cut from it, and so isn't independent of that hybrid's."], "members": [{"member": "0, (*O)₃SiF, bond to *O (a back bond)", "note": "Its own record lists a doubt. It counts from a form of the surface 0.25 eV below the prepared one.", "r²SCAN+rVV10": 2.52, "CCSD(T) on a cluster": 2.84, "HSE06-D3(BJ)": 2.79, "rev-vdW-DF2": 2.39, "RPBE": 2.89, "ωB97M-V on a cluster": 2.71}, {"member": "1, (*O)₂SiF₂, bond to *O (a back bond)", "note": "Its own record lists a doubt.", "r²SCAN+rVV10": 2.3, "CCSD(T) on a cluster": 2.64, "HSE06-D3(BJ)": 2.58, "rev-vdW-DF2": 2.24, "RPBE": 2.66, "ωB97M-V on a cluster": 2.49}, {"member": "2, (*O)SiF₃, bond to *O (a back bond)", "note": "Its own record lists a doubt.", "r²SCAN+rVV10": 2.04, "CCSD(T) on a cluster": 2.27, "HSE06-D3(BJ)": 2.21, "rev-vdW-DF2": 1.98, "RPBE": 2.44, "ωB97M-V on a cluster": 2.12}], "agreement": {"margin": 0.03, "all methods but CCSD(T) on a cluster and RPBE and ωB97M-V on a cluster": {"on_each_member's_sign": {"agree": 3, "disagree": 0}, "on_each_pair's_order": {"agree": 3, "disagree": 0}}, "all methods": {"on_each_member's_sign": {"agree": 3, "disagree": 0}, "on_each_pair's_order": {"agree": 3, "disagree": 0}}, "HSE06-D3(BJ) against r²SCAN+rVV10": {"on_each_member's_sign": {"agree": 3, "disagree": 0}, "on_each_pair's_order": {"agree": 3, "disagree": 0}, "mean_difference": 0.24, "mean_absolute_difference_as_percent_of_the_mean_size": 10.5, "mean_absolute_difference_in_changes_between_members_as_percent_of_their_mean_size": 22.9}, "rev-vdW-DF2 against r²SCAN+rVV10": {"on_each_member's_sign": {"agree": 3, "disagree": 0}, "on_each_pair's_order": {"agree": 3, "disagree": 0}, "mean_difference": -0.0833, "mean_absolute_difference_as_percent_of_the_mean_size": 3.6, "mean_absolute_difference_in_changes_between_members_as_percent_of_their_mean_size": 14.6}, "CCSD(T) on a cluster against r²SCAN+rVV10": {"on_each_member's_sign": {"agree": 3, "disagree": 0}, "on_each_pair's_order": {"agree": 3, "disagree": 0}, "mean_difference": 0.297, "mean_absolute_difference_as_percent_of_the_mean_size": 13.0, "mean_absolute_difference_in_changes_between_members_as_percent_of_their_mean_size": 22.9}, "RPBE against r²SCAN+rVV10": {"on_each_member's_sign": {"agree": 3, "disagree": 0}, "on_each_pair's_order": {"agree": 3, "disagree": 0}, "mean_difference": 0.377, "mean_absolute_difference_as_percent_of_the_mean_size": 16.5, "mean_absolute_difference_in_changes_between_members_as_percent_of_their_mean_size": 8.3}, "ωB97M-V on a cluster against r²SCAN+rVV10": {"on_each_member's_sign": {"agree": 3, "disagree": 0}, "on_each_pair's_order": {"agree": 3, "disagree": 0}, "mean_difference": 0.153, "mean_absolute_difference_as_percent_of_the_mean_size": 6.7, "mean_absolute_difference_in_changes_between_members_as_percent_of_their_mean_size": 22.9}}}, {"quantity": "the saddle's energy from the gas, in eV", "methods_and_checks": ["Plane-wave PAW DFT on slabs in VASP 6.6.1, with no zero-point terms. A learned potential proposed the structures, r²SCAN+rVV10 converged them, and any other method is a single point on those. Where 17 saddles from the same search were set against experiments, mostly for small molecules on silicon and metals, r²SCAN+rVV10's energy from the gas was off by 0.38 eV on average (70% of their mean size), and too low in 16. Against seven measured activation energies of eliminations from silanes, halodisilanes and germanes in the gas, r²SCAN+rVV10 with zero-point terms was off by 0.18 eV on average (8%), and missed our mark on the changes between like reactions (0.28 eV off, or about 100% of their mean size). On those molecules ωB97M-V (7%) and CCSD(T) (5%) met our marks. The highest step of one atom's removal didn't predict the measured activation energies of eight whole etches of Si and SiO₂, and missed our mark. Three of those, all by halogens or their atoms, had a stage for which no path to a stable product was found, and the other five were off by 0.8 eV on average (about 80%). These checks, and any counts of repeated searches, are from calculations in our DFT code, another code. The quickest 26 of 28 steps that were searched afresh in both codes had the same sort of outcome, though in one a search found only a part of the path. Their r²SCAN+rVV10 barriers and other energies differed by a mean 0.018 eV (under 2%), and by at most 0.05 eV but for two reaction energies (0.13 and 0.28 eV), whose searches probably found different products. The other 2 weren't compared. RPBE has no dispersion term, so can put a state that dispersion binds, as it does a large adsorbed molecule, far too high. The methods' agreement is therefore also counted without it. A value “on a cluster” is a hybrid's on the slab, corrected to the named method on a cluster that is cut from it, and so isn't independent of that hybrid's."], "members": [{"member": "0, (*O)₃SiF, bond to *O (a back bond)", "note": "Its own record lists a doubt. It counts from a form of the surface 0.25 eV below the prepared one.", "r²SCAN+rVV10": 2.1, "CCSD(T) on a cluster": 2.47, "HSE06-D3(BJ)": 2.43, "rev-vdW-DF2": 2.03, "RPBE": 2.89, "ωB97M-V on a cluster": 2.35}, {"member": "1, (*O)₂SiF₂, bond to *O (a back bond)", "note": "Its own record lists a doubt.", "r²SCAN+rVV10": 1.82, "CCSD(T) on a cluster": 2.19, "HSE06-D3(BJ)": 2.13, "rev-vdW-DF2": 1.79, "RPBE": 2.6, "ωB97M-V on a cluster": 2.04}, {"member": "2, (*O)SiF₃, bond to *O (a back bond)", "note": "Its own record lists a doubt.", "r²SCAN+rVV10": 1.66, "CCSD(T) on a cluster": 1.98, "HSE06-D3(BJ)": 1.93, "rev-vdW-DF2": 1.7, "RPBE": 2.44, "ωB97M-V on a cluster": 1.82}], "agreement": {"margin": 0.03, "all methods but CCSD(T) on a cluster and RPBE and ωB97M-V on a cluster": {"on_each_member's_sign": {"agree": 3, "disagree": 0}, "on_each_pair's_order": {"agree": 3, "disagree": 0}}, "all methods": {"on_each_member's_sign": {"agree": 3, "disagree": 0}, "on_each_pair's_order": {"agree": 3, "disagree": 0}}, "HSE06-D3(BJ) against r²SCAN+rVV10": {"on_each_member's_sign": {"agree": 3, "disagree": 0}, "on_each_pair's_order": {"agree": 3, "disagree": 0}, "mean_difference": 0.303, "mean_absolute_difference_as_percent_of_the_mean_size": 16.3, "mean_absolute_difference_in_changes_between_members_as_percent_of_their_mean_size": 13.6}, "rev-vdW-DF2 against r²SCAN+rVV10": {"on_each_member's_sign": {"agree": 3, "disagree": 0}, "on_each_pair's_order": {"agree": 3, "disagree": 0}, "mean_difference": -0.02, "mean_absolute_difference_as_percent_of_the_mean_size": 2.5, "mean_absolute_difference_in_changes_between_members_as_percent_of_their_mean_size": 25.0}, "CCSD(T) on a cluster against r²SCAN+rVV10": {"on_each_member's_sign": {"agree": 3, "disagree": 0}, "on_each_pair's_order": {"agree": 3, "disagree": 0}, "mean_difference": 0.353, "mean_absolute_difference_as_percent_of_the_mean_size": 19.0, "mean_absolute_difference_in_changes_between_members_as_percent_of_their_mean_size": 11.4}, "RPBE against r²SCAN+rVV10": {"on_each_member's_sign": {"agree": 3, "disagree": 0}, "on_each_pair's_order": {"agree": 3, "disagree": 0}, "mean_difference": 0.783, "mean_absolute_difference_as_percent_of_the_mean_size": 42.1, "mean_absolute_difference_in_changes_between_members_as_percent_of_their_mean_size": 2.3}, "ωB97M-V on a cluster against r²SCAN+rVV10": {"on_each_member's_sign": {"agree": 3, "disagree": 0}, "on_each_pair's_order": {"agree": 3, "disagree": 0}, "mean_difference": 0.21, "mean_absolute_difference_as_percent_of_the_mean_size": 11.3, "mean_absolute_difference_in_changes_between_members_as_percent_of_their_mean_size": 20.5}}}, {"quantity": "the adsorption energy, in eV", "methods_and_checks": ["Plane-wave PAW DFT on slabs in VASP 6.6.1, with no zero-point terms. A learned potential proposed the structures, r²SCAN+rVV10 converged them, and any other method is a single point on those. Where 17 saddles from the same search were set against experiments, mostly for small molecules on silicon and metals, r²SCAN+rVV10's energy from the gas was off by 0.38 eV on average (70% of their mean size), and too low in 16. Against seven measured activation energies of eliminations from silanes, halodisilanes and germanes in the gas, r²SCAN+rVV10 with zero-point terms was off by 0.18 eV on average (8%), and missed our mark on the changes between like reactions (0.28 eV off, or about 100% of their mean size). On those molecules ωB97M-V (7%) and CCSD(T) (5%) met our marks. The highest step of one atom's removal didn't predict the measured activation energies of eight whole etches of Si and SiO₂, and missed our mark. Three of those, all by halogens or their atoms, had a stage for which no path to a stable product was found, and the other five were off by 0.8 eV on average (about 80%). These checks, and any counts of repeated searches, are from calculations in our DFT code, another code. The quickest 26 of 28 steps that were searched afresh in both codes had the same sort of outcome, though in one a search found only a part of the path. Their r²SCAN+rVV10 barriers and other energies differed by a mean 0.018 eV (under 2%), and by at most 0.05 eV but for two reaction energies (0.13 and 0.28 eV), whose searches probably found different products. The other 2 weren't compared. RPBE has no dispersion term, so can put a state that dispersion binds, as it does a large adsorbed molecule, far too high. The methods' agreement is therefore also counted without it. A value “on a cluster” is a hybrid's on the slab, corrected to the named method on a cluster that is cut from it, and so isn't independent of that hybrid's."], "members": [{"member": "0, (*O)₃SiF, bond to *O (a back bond)", "note": "Its own record lists a doubt. It counts from a form of the surface 0.25 eV below the prepared one.", "r²SCAN+rVV10": -0.42, "CCSD(T) on a cluster": -0.37, "HSE06-D3(BJ)": -0.36, "rev-vdW-DF2": -0.36, "RPBE": 0.09, "ωB97M-V on a cluster": -0.37}, {"member": "1, (*O)₂SiF₂, bond to *O (a back bond)", "note": "Its own record lists a doubt.", "r²SCAN+rVV10": -0.48, "CCSD(T) on a cluster": -0.44, "HSE06-D3(BJ)": -0.45, "rev-vdW-DF2": -0.45, "RPBE": -0.06, "ωB97M-V on a cluster": -0.45}, {"member": "2, (*O)SiF₃, bond to *O (a back bond)", "note": "Its own record lists a doubt.", "r²SCAN+rVV10": -0.38, "CCSD(T) on a cluster": -0.29, "HSE06-D3(BJ)": -0.28, "rev-vdW-DF2": -0.28, "RPBE": 0.2, "ωB97M-V on a cluster": -0.3}], "agreement": {"margin": 0.03, "all methods but CCSD(T) on a cluster and RPBE and ωB97M-V on a cluster": {"on_each_member's_sign": {"agree": 3, "disagree": 0}, "on_each_pair's_order": {"agree": 3, "disagree": 0}}, "all methods": {"on_each_member's_sign": {"agree": 1, "disagree": 2}, "on_each_pair's_order": {"agree": 3, "disagree": 0}}, "HSE06-D3(BJ) against r²SCAN+rVV10": {"on_each_member's_sign": {"agree": 3, "disagree": 0}, "on_each_pair's_order": {"agree": 3, "disagree": 0}, "mean_difference": 0.0633, "mean_absolute_difference_as_percent_of_the_mean_size": 14.8, "mean_absolute_difference_in_changes_between_members_as_percent_of_their_mean_size": 70.0}, "rev-vdW-DF2 against r²SCAN+rVV10": {"on_each_member's_sign": {"agree": 3, "disagree": 0}, "on_each_pair's_order": {"agree": 3, "disagree": 0}, "mean_difference": 0.0633, "mean_absolute_difference_as_percent_of_the_mean_size": 14.8, "mean_absolute_difference_in_changes_between_members_as_percent_of_their_mean_size": 70.0}, "CCSD(T) on a cluster against r²SCAN+rVV10": {"on_each_member's_sign": {"agree": 3, "disagree": 0}, "on_each_pair's_order": {"agree": 3, "disagree": 0}, "mean_difference": 0.06, "mean_absolute_difference_as_percent_of_the_mean_size": 14.1, "mean_absolute_difference_in_changes_between_members_as_percent_of_their_mean_size": 50.0}, "RPBE against r²SCAN+rVV10": {"on_each_member's_sign": {"agree": 1, "disagree": 2}, "on_each_pair's_order": {"agree": 3, "disagree": 0}, "mean_difference": 0.503, "mean_absolute_difference_as_percent_of_the_mean_size": 118.0, "mean_absolute_difference_in_changes_between_members_as_percent_of_their_mean_size": 160.0}, "ωB97M-V on a cluster against r²SCAN+rVV10": {"on_each_member's_sign": {"agree": 3, "disagree": 0}, "on_each_pair's_order": {"agree": 3, "disagree": 0}, "mean_difference": 0.0533, "mean_absolute_difference_as_percent_of_the_mean_size": 12.5, "mean_absolute_difference_in_changes_between_members_as_percent_of_their_mean_size": 50.0}}}, {"quantity": "the reaction energy, in eV", "methods_and_checks": ["Plane-wave PAW DFT on slabs in VASP 6.6.1, with no zero-point terms. A learned potential proposed the structures, r²SCAN+rVV10 converged them, and any other method is a single point on those. Where 17 saddles from the same search were set against experiments, mostly for small molecules on silicon and metals, r²SCAN+rVV10's energy from the gas was off by 0.38 eV on average (70% of their mean size), and too low in 16. Against seven measured activation energies of eliminations from silanes, halodisilanes and germanes in the gas, r²SCAN+rVV10 with zero-point terms was off by 0.18 eV on average (8%), and missed our mark on the changes between like reactions (0.28 eV off, or about 100% of their mean size). On those molecules ωB97M-V (7%) and CCSD(T) (5%) met our marks. The highest step of one atom's removal didn't predict the measured activation energies of eight whole etches of Si and SiO₂, and missed our mark. Three of those, all by halogens or their atoms, had a stage for which no path to a stable product was found, and the other five were off by 0.8 eV on average (about 80%). These checks, and any counts of repeated searches, are from calculations in our DFT code, another code. The quickest 26 of 28 steps that were searched afresh in both codes had the same sort of outcome, though in one a search found only a part of the path. Their r²SCAN+rVV10 barriers and other energies differed by a mean 0.018 eV (under 2%), and by at most 0.05 eV but for two reaction energies (0.13 and 0.28 eV), whose searches probably found different products. The other 2 weren't compared. RPBE has no dispersion term, so can put a state that dispersion binds, as it does a large adsorbed molecule, far too high. The methods' agreement is therefore also counted without it. A value “on a cluster” is a hybrid's on the slab, corrected to the named method on a cluster that is cut from it, and so isn't independent of that hybrid's."], "members": [{"member": "0, (*O)₃SiF, bond to *O (a back bond)", "note": "Its own record lists a doubt. It counts from a form of the surface 0.25 eV below the prepared one. It's to the lowest product found. The path's own is -1.37 eV in r²SCAN+rVV10.", "r²SCAN+rVV10": -1.52, "HSE06-D3(BJ)": -1.43, "rev-vdW-DF2": -1.44, "RPBE": -1.0}, {"member": "1, (*O)₂SiF₂, bond to *O (a back bond)", "note": "Its own record lists a doubt. It's to the lowest product found, which is at another bond or site than the path. The path's own is -0.46 eV in r²SCAN+rVV10.", "r²SCAN+rVV10": -0.57, "HSE06-D3(BJ)": -0.51, "rev-vdW-DF2": -0.52, "RPBE": -0.12}, {"member": "2, (*O)SiF₃, bond to *O (a back bond)", "note": "Its own record lists a doubt. It's to the lowest product found. The path's own is +0.14 eV in r²SCAN+rVV10.", "r²SCAN+rVV10": -0.1, "HSE06-D3(BJ)": -0.05, "rev-vdW-DF2": -0.14, "RPBE": -0.18}], "agreement": {"margin": 0.03, "all methods but RPBE": {"on_each_member's_sign": {"agree": 3, "disagree": 0}, "on_each_pair's_order": {"agree": 3, "disagree": 0}}, "all methods": {"on_each_member's_sign": {"agree": 3, "disagree": 0}, "on_each_pair's_order": {"agree": 2, "disagree": 1}}, "HSE06-D3(BJ) against r²SCAN+rVV10": {"on_each_member's_sign": {"agree": 3, "disagree": 0}, "on_each_pair's_order": {"agree": 3, "disagree": 0}, "mean_difference": 0.0667, "mean_absolute_difference_as_percent_of_the_mean_size": 9.1, "mean_absolute_difference_in_changes_between_members_as_percent_of_their_mean_size": 2.8}, "rev-vdW-DF2 against r²SCAN+rVV10": {"on_each_member's_sign": {"agree": 3, "disagree": 0}, "on_each_pair's_order": {"agree": 3, "disagree": 0}, "mean_difference": 0.03, "mean_absolute_difference_as_percent_of_the_mean_size": 7.8, "mean_absolute_difference_in_changes_between_members_as_percent_of_their_mean_size": 8.5}, "RPBE against r²SCAN+rVV10": {"on_each_member's_sign": {"agree": 3, "disagree": 0}, "on_each_pair's_order": {"agree": 2, "disagree": 1}, "mean_difference": 0.297, "mean_absolute_difference_as_percent_of_the_mean_size": 47.9, "mean_absolute_difference_in_changes_between_members_as_percent_of_their_mean_size": 42.3}}}]}